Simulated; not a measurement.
{"formula": "BaTiP2S8", "space_group": "P-3", "property": "Bader charges", "method": {"name": "r²SCAN, with Bader's analysis of the density", "program": "our DFT code", "known_error": "In our tests on over 100 crystals, our DFT code's and VASP's mean charges of an element differed by 0.01 e in the median, and by about 0.3 e at most, in perchlorates, where our DFT code's match a calculation with all the electrons."}, "notes": ["Sites are numbered by element in the order of the structure's list, and are given only where an element's atoms differ by 0.05 e or more.", "A Bader charge is not an oxidation state: in a salt it's usually smaller, and in an alloy it also counts how the atoms share the space.", "Our own script averages the atoms' charges, and gives any maximum of the density on a bond between two like atoms of a non-metal or metalloid to those atoms."], "structure": {"cell": {"a": 5.967, "c": 8.64}, "sites": [["Ba", "1a", 0, 0, 0], ["Ti", "1b", 0, 0, 0.5], ["P", "2d", "1/3", "2/3", 0.2654], ["S", "2d", "1/3", "2/3", 0.0348], ["S", "6g", 0.0023, 0.3305, 0.3336]], "relaxed_in": "r²SCAN", "starting_structure": "a calculated one from the Alexandria database"}, "values": {"mean_charges_e": {"Ba": 1.57, "Ti": 1.86, "P": 1.56, "S": -0.82}, "charges_of_unlike_sites_e": {"S1": -0.92, "S2": -0.78}, "mean_basin_volumes_Å3": {"Ba": 27.0, "Ti": 9.1, "P": 10.5, "S": 26.2}}, "ground_state": {"method": "r²SCAN", "program": "our DFT code", "energy_above_hull_meV_per_atom": 80, "magnetic_order": "none"}, "notes_on_the_results": {"notes": ["The remaining notes are on the crystal's structure and ground state.", "At its size, the gap in r²SCAN is typically 20 to 40% too narrow, by our tests, and can be under half the real one."]}, "run_times": {"this_property": ["Our DFT code, r²SCAN single point with Bader charges (12 atoms, 192 k-points): 18 s on 4 vCPUs (AMD EPYC)."]}}